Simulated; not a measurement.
{"material": "amorphous SiO₂/largely crystalline HfO₂ with an oxide layer of Be", "family": "dipole layers between amorphous silica and largely crystalline hafnia", "design": {"dopant": "Be", "codopant": null, "share": 50}, "added_cations_1e14_per_cm2": {"Be": 7.26}, "method": "Learned potentials made this structure. NEP89 quenched the two films, and PET-MAD relaxed them, and then, with every mass set to 25 u, melted the middle of the stack at 5000 K, held it at 3200 K for 4.5 ps, cooled it to 1400 K in 9 ps and then to 100 K, and relaxed it. r²SCAN at 500 eV (PAW, Γ point, dipole correction) then relaxed it for up to 12 steps, towards 0.12 eV/Å. Atoms tagged 0 stayed where the potentials put them, and those tagged 2 moved as one body. The undoped stacks' and crystalline oxides' values were calculated beforehand in the DFT code, with the same PAW files. A threshold shift is the vacuum step of a blank, which is the same stack with a layer of HfO₂, less this stack's.", "check_against_measurements": "This method missed its check: for six elements, differences between mean shifts were 0.32 V off, where 0.25 was allowed and predicting no change gives 0.44. That supports a large change's direction, and not its size. The other quantities are unchecked. No measured shift was compared for Be.", "limits": "There is no silicon channel, gate metal or fixed charge, and the layer was put at the interface by hand. The potentials have no explicit long-range electrostatics. PET-MAD's energies favour large dipoles more than r²SCAN's do, so it probably exaggerates differences between layers. The slab's free faces can set its gap. The melt's height is fixed by an assumed volume for each oxide, which the added thickness mostly repeats.", "note": "This is one small glass. Its step scatters from glass to glass by 0.6 to 1.2 V, depending on the layer, so only the mean of many is a prediction. A state's shares are as the DFT code divides it among the atoms, and another division would give other shares.", "zero_of_the_shifts": "The blank only adds HfO₂ to HfO₂, which should shift nothing, yet its vacuum step lies 0.26 ± 0.05 V from that of the stack with no layer, for an unknown cause. So the zero of these shifts is unsure by about that much, and those from the blank were mostly more negative than the measured ones.", "threshold_shift_of_all_cells_V": {"mean": 0.151, "standard_error": 0.078, "cells": 127, "mean_from_the_stack_with_no_layer": 0.411}, "r2SCAN": {"vacuum_step_hafnia_less_silica_eV": -1.422, "slab_gap_eV": 3.919, "highest_filled_state_shares": {"O": 0.95, "Si": 0.0, "Hf": 0.04, "Be": 0.0}, "lowest_empty_state_shares": {"O": 0.42, "Si": 0.0, "Hf": 0.58, "Be": 0.0}, "threshold_shift_V": -0.097, "largest_force_left_eV_per_angstrom": 0.053, "dopants": {"Be": {"effective_coordination_number": 3.23, "oxygen_bond_angstrom": 1.587, "share_of_its_oxygens_on_Si": 0.52, "share_of_its_oxygens_on_Hf": 0.62}}, "Si_O_Si_bridges": 42, "oxygens_on_one_Si": 12, "O_O_bonds": 0}, "structure_from_the_learned_potentials": {"cell_angstrom": [10.5, 10.5, 28.0], "elements": "O Si O Si O O O Si O O Si Si O O Si Si O Si O Si O O O O O O Si O O Si Si O Si O O O O O O O O O Si O Si Si Si Si O O O O O O O O Si Si O O O O Si Si O O Si O O O O Si O O Hf O Hf O O O O O O O Hf Hf O Hf O O O O O O O O O O O Hf O Hf O O O Hf Hf O Hf O Hf O O O O Hf O O O O O Hf Hf Hf O Hf O Hf O O O O O Hf Hf O Hf Hf Hf O Hf O Hf O Be Be Be Be O Be Be O Be O O O O O O Be", "tags": "1001101011100111000101100011100111001000000110010111100010001011001111101211211111111112221221112222222121112221222121212221111122212112222111221111111111111111", "positions_angstrom": [[4.084, 0.871, 11.282], [8.084, 5.656, 6.773], [2.458, 1.23, 7.97], [1.116, 0.527, 12.618], [4.166, 6.344, 10.155], [4.621, 7.228, 5.678], [2.775, 2.81, 9.956], [8.967, 0.831, 7.358], [3.728, 8.618, 11.441], [6.371, 9.026, 11.133], [3.981, 4.572, 12.961], [7.81, 8.662, 6.975], [7.625, 8.585, 8.608], [8.438, 6.739, 10.931], [3.303, 7.082, 11.324], [7.069, 9.485, 9.779], [8.011, 5.58, 8.402], [2.859, 3.557, 5.94], [8.404, 7.239, 6.446], [9.743, 5.084, 14.45], [5.014, 1.647, 7.416], [7.4, 8.004, 13.263], [0.155, 0.767, 16.516], [6.356, 9.006, 6.343], [0.539, 3.223, 8.138], [4.599, 8.04, 8.142], [4.193, 2.364, 10.658], [9.348, 4.383, 10.449], [5.321, 4.777, 13.796], [5.016, 5.669, 6.092], [3.93, 6.607, 8.568], [7.599, 0.137, 13.038], [1.222, 7.377, 9.385], [9.126, 6.457, 13.839], [9.648, 1.973, 6.409], [4.716, 5.544, 7.67], [0.432, 10.425, 11.263], [10.43, 6.488, 9.126], [6.643, 5.344, 6.008], [5.637, 10.237, 8.932], [2.336, 6.854, 8.326], [2.965, 3.714, 7.552], [6.07, 1.26, 8.563], [8.689, 2.333, 12.129], [6.665, 9.354, 12.696], [10.417, 3.417, 6.619], [4.815, 8.59, 6.612], [8.012, 1.626, 13.444], [9.85, 0.458, 8.652], [8.604, 9.849, 10.389], [2.521, 10.273, 12.983], [1.281, 2.087, 12.384], [1.746, 7.03, 10.899], [3.967, 4.629, 5.346], [7.546, 1.38, 7.916], [0.984, 8.976, 9.218], [3.9, 10.044, 12.199], [3.644, 0.997, 6.827], [3.87, 9.921, 6.397], [9.304, 4.615, 6.389], [3.55, 6.192, 12.692], [1.226, 3.705, 5.637], [9.011, 5.858, 9.713], [8.998, 3.914, 11.942], [8.76, 9.914, 6.57], [3.258, 1.998, 5.581], [10.212, 9.985, 9.885], [1.712, 7.813, 14.705], [5.605, 2.282, 9.791], [10.208, 4.229, 13.092], [6.892, 2.7, 14.002], [2.073, 2.758, 8.504], [8.723, 4.267, 15.49], [3.211, 9.139, 20.833], [5.337, 3.944, 17.259], [9.449, 2.909, 18.256], [1.458, 8.025, 21.118], [8.095, 7.952, 18.999], [1.625, 7.673, 19.032], [10.455, 8.891, 17.539], [0.31, 0.188, 14.02], [4.847, 7.905, 18.977], [2.645, 4.047, 13.762], [6.917, 7.613, 16.756], [3.172, 1.588, 18.538], [2.842, 5.959, 18.623], [5.088, 2.581, 18.882], [10.209, 0.112, 22.221], [8.458, 4.209, 22.647], [4.956, 4.209, 22.654], [7.002, 4.967, 17.645], [8.46, 1.403, 22.596], [1.461, 9.463, 22.645], [3.922, 5.087, 15.996], [0.495, 5.224, 15.472], [1.448, 2.496, 19.029], [10.208, 9.139, 20.832], [8.457, 9.461, 22.647], [4.958, 6.652, 22.597], [3.21, 5.359, 22.223], [10.206, 1.362, 20.636], [3.211, 0.108, 22.224], [1.456, 6.653, 22.59], [9.177, 8.726, 15.363], [1.454, 1.405, 22.593], [10.417, 1.113, 18.445], [8.414, 8.983, 17.281], [6.739, 2.431, 16.74], [6.709, 0.11, 22.223], [3.211, 3.889, 20.832], [8.457, 2.774, 21.121], [3.486, 2.632, 16.812], [6.705, 3.89, 20.834], [3.21, 1.362, 20.641], [4.959, 9.46, 22.65], [2.251, 3.882, 15.855], [6.703, 6.613, 20.641], [1.559, 4.685, 17.679], [6.706, 9.141, 20.831], [1.84, 0.039, 18.751], [10.208, 6.611, 20.637], [8.457, 8.025, 21.121], [6.707, 5.358, 22.225], [0.773, 9.347, 15.595], [4.696, 5.271, 18.647], [3.136, 9.077, 18.139], [9.857, 6.358, 17.928], [6.494, 0.958, 18.13], [1.461, 4.211, 22.647], [3.21, 6.612, 20.639], [4.962, 1.403, 22.599], [0.93, 2.667, 14.952], [8.46, 6.65, 22.591], [3.451, 7.036, 15.154], [6.499, 6.698, 18.513], [10.21, 3.887, 20.832], [4.958, 8.022, 21.122], [1.46, 2.773, 21.12], [10.21, 5.359, 22.22], [3.066, 7.201, 17.122], [9.913, 4.599, 17.292], [2.568, 9.703, 16.404], [4.958, 2.772, 21.124], [6.707, 1.364, 20.639], [5.983, 8.712, 16.164], [1.24, 3.139, 13.442], [0.204, 7.571, 18.304], [10.424, 1.433, 15.104], [4.851, 8.268, 15.299], [6.598, 4.101, 13.4], [7.79, 2.787, 15.49], [7.716, 4.789, 12.53], [8.576, 7.84, 14.314], [4.581, 0.079, 18.332], [4.354, 3.565, 11.751], [6.646, 10.042, 16.71], [8.848, 1.705, 14.844], [5.186, 9.838, 13.176], [8.427, 0.291, 18.421], [8.081, 6.524, 12.419]]}, "structure_after_r2SCAN": {"cell_angstrom": [10.5, 10.5, 28.0], "elements": "O Si O Si O O O Si O O Si Si O O Si Si O Si O Si O O O O O O Si O O Si Si O Si O O O O O O O O O Si O Si Si Si Si O O O O O O O O Si Si O O O O Si Si O O Si O O O O Si O O Hf O Hf O O O O O O O Hf Hf O Hf O O O O O O O O O O O Hf O Hf O O O Hf Hf O Hf O Hf O O O O Hf O O O O O Hf Hf Hf O Hf O Hf O O O O O Hf Hf O Hf Hf Hf O Hf O Hf O Be Be Be Be O Be Be O Be O O O O O O Be", "tags": "1001101011100111000101100011100111001000000110010111100010001011001111101211211111111112221221112222222121112221222121212221111122212112222111221111111111111111", "positions_angstrom": [[4.036, 0.887, 11.234], [8.084, 5.656, 6.773], [2.458, 1.23, 7.97], [1.059, 0.56, 12.568], [4.169, 6.369, 10.16], [4.621, 7.228, 5.678], [2.775, 2.845, 9.948], [8.967, 0.831, 7.358], [3.67, 8.64, 11.466], [6.318, 8.991, 11.085], [3.922, 4.575, 12.955], [7.81, 8.662, 6.975], [7.625, 8.585, 8.608], [8.416, 6.733, 10.901], [3.289, 7.096, 11.322], [7.051, 9.483, 9.767], [8.011, 5.58, 8.402], [2.859, 3.557, 5.94], [8.404, 7.239, 6.446], [9.568, 5.063, 14.338], [5.014, 1.647, 7.416], [7.222, 7.959, 13.222], [-0.004, 0.833, 16.404], [6.356, 9.006, 6.343], [0.539, 3.223, 8.138], [4.599, 8.04, 8.142], [4.188, 2.386, 10.644], [9.311, 4.362, 10.376], [5.25, 4.71, 13.829], [5.016, 5.669, 6.092], [3.93, 6.607, 8.568], [7.58, 0.08, 12.949], [1.22, 7.378, 9.382], [8.966, 6.442, 13.742], [9.648, 1.973, 6.409], [4.716, 5.544, 7.67], [0.414, 10.391, 11.241], [10.43, 6.488, 9.126], [6.643, 5.344, 6.008], [5.637, 10.237, 8.932], [2.336, 6.854, 8.326], [2.965, 3.714, 7.552], [6.07, 1.26, 8.563], [8.6, 2.294, 12.003], [6.582, 9.341, 12.644], [10.417, 3.417, 6.619], [4.815, 8.59, 6.612], [7.925, 1.591, 13.323], [9.85, 0.458, 8.652], [8.581, 9.845, 10.38], [2.474, 10.349, 12.976], [1.193, 2.112, 12.276], [1.737, 7.016, 10.892], [3.967, 4.629, 5.346], [7.546, 1.38, 7.916], [0.984, 8.976, 9.218], [3.839, 10.089, 12.184], [3.644, 0.997, 6.827], [3.87, 9.921, 6.397], [9.304, 4.615, 6.389], [3.535, 6.214, 12.698], [1.226, 3.705, 5.637], [9.009, 5.859, 9.694], [8.893, 3.88, 11.842], [8.76, 9.914, 6.57], [3.258, 1.998, 5.581], [10.193, 9.968, 9.872], [1.467, 7.868, 14.572], [5.604, 2.288, 9.787], [10.073, 4.22, 12.996], [6.754, 2.626, 13.826], [2.073, 2.758, 8.504], [8.524, 4.266, 15.356], [2.987, 9.203, 20.694], [5.142, 4.008, 17.093], [9.246, 2.962, 18.134], [1.235, 8.089, 20.979], [7.865, 8.015, 18.867], [1.396, 7.728, 18.896], [10.218, 8.986, 17.465], [0.196, 0.238, 13.93], [4.628, 7.958, 18.846], [2.529, 4.069, 13.651], [6.678, 7.664, 16.62], [2.96, 1.655, 18.402], [2.632, 6.022, 18.498], [4.887, 2.648, 18.73], [9.986, 0.176, 22.082], [8.234, 4.274, 22.508], [4.733, 4.273, 22.516], [6.81, 5.018, 17.516], [8.237, 1.468, 22.457], [1.237, 9.528, 22.506], [3.702, 5.178, 15.852], [0.3, 5.242, 15.371], [1.236, 2.548, 18.892], [9.984, 9.204, 20.693], [8.234, 9.526, 22.508], [4.734, 6.716, 22.458], [2.986, 5.423, 22.084], [9.982, 1.426, 20.497], [2.987, 0.173, 22.085], [1.232, 6.717, 22.451], [8.986, 8.74, 15.256], [1.231, 1.469, 22.454], [10.206, 1.138, 18.326], [8.178, 9.035, 17.157], [6.532, 2.485, 16.565], [6.485, 0.174, 22.084], [2.988, 3.954, 20.693], [8.233, 2.838, 20.982], [3.295, 2.719, 16.693], [6.481, 3.954, 20.695], [2.987, 1.427, 20.502], [4.736, 9.524, 22.511], [2.06, 3.956, 15.752], [6.48, 6.677, 20.502], [1.343, 4.755, 17.578], [6.482, 9.205, 20.692], [1.63, 0.098, 18.629], [9.985, 6.676, 20.498], [8.234, 8.089, 20.982], [6.484, 5.422, 22.086], [0.556, 9.392, 15.501], [4.488, 5.339, 18.476], [2.929, 9.139, 18.025], [9.625, 6.443, 17.771], [6.27, 1.019, 17.956], [1.238, 4.275, 22.508], [2.986, 6.677, 20.5], [4.738, 1.467, 22.46], [0.803, 2.704, 14.828], [8.236, 6.715, 22.452], [3.214, 7.124, 15.043], [6.277, 6.748, 18.378], [9.986, 3.952, 20.693], [4.735, 8.086, 20.983], [1.237, 2.838, 20.981], [9.986, 5.423, 22.081], [2.856, 7.266, 17.007], [9.687, 4.664, 17.188], [2.356, 9.74, 16.287], [4.734, 2.836, 20.985], [6.484, 1.428, 20.5], [5.765, 8.768, 16.005], [1.157, 3.159, 13.336], [-0.031, 7.646, 18.192], [10.299, 1.487, 14.997], [4.632, 8.335, 15.139], [6.476, 4.04, 13.274], [7.617, 2.79, 15.35], [7.588, 4.742, 12.407], [8.404, 7.81, 14.24], [4.363, 0.144, 18.185], [4.359, 3.588, 11.738], [6.419, 10.096, 16.548], [8.727, 1.732, 14.734], [5.146, 9.922, 13.129], [8.197, 0.357, 18.262], [7.979, 6.481, 12.349]]}, "run_times": ["melt and quench of 2 cells with the learned potential PET-MAD, 64 runs (160 atoms): 2,552 to 5,423 s each on 4 vCPUs (AMD EPYC, Intel Xeon).", "r²SCAN relaxation, 127 runs (160 atoms): 100 to 763 s each on 16 vCPUs (AMD EPYC, Intel Xeon).", "HSE06 single point, 4 runs (160 atoms): 381 to 795 s each on 16 vCPUs (AMD EPYC, Intel Xeon)."]}